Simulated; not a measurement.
{"formula": "HoScO2Se", "space_group": "P2_1/m", "property": "electric field gradients and quadrupole couplings", "method": {"name": "r²SCAN", "program": "our DFT code", "known_error": "In our tests on 74 crystals, 83 quadrupole couplings of various elements lay typically 10% from the measured ones, and within 25% four times in five, though small ones can be far off."}, "notes": ["The gradients are for atoms at rest. Vzz is the tensor's principal value of largest size. A coupling is the size of eQVzz/h, for the isotope's tabulated quadrupole moment Q (Stone, IAEA, INDC(NDS)-0833, 2021). A site's number counts its element's sites in the structure's order.", "Any hyperfine field from the 4f moments of Ho is left out.", "The remaining notes are on the crystal's structure and ground state.", "Ho is calculated as trivalent, with its 4f electrons held in the core, so their moment and levels are left out. Its PAW file is pslibrary's, regenerated with an added f projector that was set by agreement with VASP.", "The gap in r²SCAN is usually too narrow, but the 4f levels that are left out, above all Pr's and Tb's, can really lie inside a wide gap, and make the real one narrower still."], "caution": "Some of these results are doubtful; see the notes after them.", "structure": {"cell": {"a": 6.332, "b": 3.913, "c": 7.283, "beta": 110.17}, "sites": [["Ho", "2e", 0.1867, 0.25, 0.4325], ["Sc", "2e", 0.1584, 0.25, 0.9253], ["O", "2e", 0.9719, 0.25, 0.1062], ["O", "2e", 0.9852, 0.25, 0.6317], ["Se", "2e", 0.5348, 0.25, 0.2554]], "relaxed_in": "r²SCAN", "starting_structure": "a calculated one from the Alexandria database"}, "values": {"sites": {"Ho": {"Vzz_1e21_V_per_m2": null}, "Sc": {"Vzz_1e21_V_per_m2": 4.12, "asymmetry": 0.57, "Vzz_axis": "along a", "isotope": "45Sc", "quadrupole_coupling_size_MHz": 21.9, "highest_NQR_line_MHz": 4.53}, "O1": {"Vzz_1e21_V_per_m2": -0.9, "asymmetry": 0.81, "isotope": "17O", "quadrupole_coupling_size_MHz": 0.555, "highest_NQR_line_MHz": 0.151}, "O2": {"Vzz_1e21_V_per_m2": 1.25, "asymmetry": 0.38, "isotope": "17O", "quadrupole_coupling_size_MHz": 0.775, "highest_NQR_line_MHz": 0.226}, "Se": {"Vzz_1e21_V_per_m2": 4.16, "asymmetry": 0.62}}}, "ground_state": {"method": "r²SCAN", "program": "our DFT code", "energy_above_hull_meV_per_atom": 0, "magnetic_order_without_4f_moments": "none"}, "notes_on_the_results": {"notes": ["In 10²¹ V/m², Vzz comes out as +9.92 (asymmetry 0.41) at Ho. That isn't given as a value, since the 4f electrons are frozen as a round shell, which leaves out their own gradient.", "Where the asymmetry is near 1, Vzz's sign and axis say little."]}, "run_times": {"this_property": ["Our DFT code, r²SCAN single point with electric field gradients (10 atoms, 210 k-points): 21 s on 4 vCPUs (Intel Xeon)."]}}